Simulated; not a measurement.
{"formula": "TiVMo4", "space_group": "P4/mmm", "property": "electric field gradients and quadrupole couplings", "method": {"name": "r²SCAN", "program": "dft", "known_error": "In our tests on 74 crystals, 83 quadrupole couplings of various elements lay typically 10% from the measured ones, and within 25% four times in five, though small ones can be far off."}, "notes": ["The gradients are for atoms at rest. Vzz is the tensor's principal value of largest size. A coupling is the size of eQVzz/h, for the isotope's tabulated quadrupole moment Q (Stone, IAEA, INDC(NDS)-0833, 2021). A site's number counts its element's sites in the structure's order."], "caution": "Some of these results are doubtful; see the notes after them.", "values": {"sites": {"Ti": {"Vzz_1e21_V_per_m2": 0.32, "asymmetry": 0.0, "isotope": "49Ti", "quadrupole_coupling_size_MHz": 1.9, "highest_NQR_line_MHz": 0.407}, "V": {"Vzz_1e21_V_per_m2": -0.72, "asymmetry": 0.0, "Vzz_axis": "along c", "isotope": "51V", "quadrupole_coupling_size_MHz": 0.909, "highest_NQR_line_MHz": 0.195}, "Mo1": {"Vzz_1e21_V_per_m2": -0.97, "asymmetry": 0.0, "isotope": "95Mo", "quadrupole_coupling_size_MHz": 0.517, "highest_NQR_line_MHz": 0.155}, "Mo2": {"Vzz_1e21_V_per_m2": 0.73, "asymmetry": 0.0, "isotope": "95Mo", "quadrupole_coupling_size_MHz": 0.386, "highest_NQR_line_MHz": 0.116}}}, "structure": {"cell": {"a": 3.11, "c": 9.427}, "sites": [["Ti", "1a", 0, 0, 0], ["V", "1d", 0.5, 0.5, 0.5], ["Mo", "2g", 0, 0, 0.3362], ["Mo", "2h", 0.5, 0.5, 0.1749]], "relaxed_in": "r²SCAN", "starting_structure": "a calculated one from the Alexandria database"}, "ground_state": {"method": "r²SCAN", "program": "dft", "energy_above_hull_meV_per_atom": 11, "magnetic_order": "none"}, "notes_on_the_results": {"notes": ["At V, a coarser mesh of k-points changes the gradient by 5%.", "By Löwdin's projections, V's d orbitals hold 3.86 electrons, and dxy + dx²−y² − (dxz + dyz)/2 − dz² is −0.03, with z along the axis of Vzz. These counts move charge from anions to cations, so they compare only between sites with like neighbours, and to about 0.03 electron. A positive imbalance makes Vzz more positive, but uneven p orbitals, which aren't counted, often outweigh it.", "At Ti, Mo1 and Mo2, a coarser mesh of k-points may change the gradient by up to a quarter, or by 0.04 × 10²¹ V/m² where it is small."]}, "run_times": {"this_property": ["r²SCAN single point with electric field gradients (6 atoms, 4,056 k-points): 18 s on 16 vCPUs (Intel Xeon).", "r²SCAN single point with electric field gradients (6 atoms, 2,000 k-points): 26 s on 4 vCPUs (Intel Xeon).", "r²SCAN single point (6 atoms, 968 k-points): 24 s on 4 vCPUs (Intel Xeon).", "Together these used 8.1 vCPU-minutes."]}}